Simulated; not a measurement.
{"formula": "ZnO", "space_group": "P3m1", "property": "infrared spectrum", "method": {"name": "r²SCAN, from the harmonic vibrations at Γ and the Born charges", "program": "dft", "known_error": "In our tests of r²SCAN on 200 measured infrared and Raman lines of 41 crystals, half of the frequencies were within 1.6% and nine in ten within 7%, soft ones worst, but no intensity was compared with a measurement."}, "notes": ["By symmetry, the optical modes are 9A1 + 9E, seen in both Raman and infrared spectra.", "Only a few kinds of bond are examined in naming a mode's motion, so it may also stretch others.", "The lines are at their harmonic, transverse frequencies. Stability away from Γ wasn't calculated. Intensities are areas, averaged over directions and for a mole of the formula as it's written. A relative one has the largest as 100. Brackets give the direction of the field that is absorbed. Only the main shares of the kinetic energy are given.", "The remaining notes are on the crystal's structure and ground state.", "The gap of an oxide of Zn, Cd, In or tetravalent Sn in r²SCAN is often half the real one."], "caution": "The crystal's structure or ground state is in some doubt; see the notes after the results.", "structure": {"cell": {"a": 3.225, "c": 13.102}, "sites": [["Zn", "1a", 0, 0, 0], ["Zn", "1a", 0, 0, 0.3995], ["Zn", "1b", "1/3", "2/3", 0.1998], ["Zn", "1b", "1/3", "2/3", 0.5996], ["Zn", "1c", "2/3", "1/3", 0.7998], ["O", "1a", 0, 0, 0.2491], ["O", "1a", 0, 0, 0.8492], ["O", "1b", "1/3", "2/3", 0.0494], ["O", "1b", "1/3", "2/3", 0.4488], ["O", "1c", "2/3", "1/3", 0.649]], "relaxed_in": "r²SCAN", "starting_structure": "a calculated one from the Open Quantum Materials Database"}, "values": {"infrared_active_lines": 18, "strongest_line_cm-1": 393, "its_intensity_km_per_mol": 663, "total_intensity_km_per_mol": 1013, "highest_polar_longitudinal_frequency_cm-1": 562, "lines": [{"frequency_cm-1": 57, "symmetry": "E (⊥ c)", "relative_intensity": 0, "raman_active": true, "kinetic_energy": "Zn 83%, O 17%"}, {"frequency_cm-1": 57, "symmetry": "E (⊥ c)", "relative_intensity": 0, "raman_active": true, "kinetic_energy": "Zn 83%, O 17%"}, {"frequency_cm-1": 84, "symmetry": "E (⊥ c)", "relative_intensity": 0, "raman_active": true, "kinetic_energy": "Zn 86%"}, {"frequency_cm-1": 86, "symmetry": "E (⊥ c)", "relative_intensity": 0, "raman_active": true, "kinetic_energy": "Zn 85%"}, {"frequency_cm-1": 156, "symmetry": "A1 (∥ c)", "relative_intensity": 0, "raman_active": true, "kinetic_energy": "Zn 85%"}, {"frequency_cm-1": 156, "symmetry": "A1 (∥ c)", "relative_intensity": 0, "raman_active": true, "kinetic_energy": "Zn 85%"}, {"frequency_cm-1": 249, "symmetry": "A1 (∥ c)", "relative_intensity": 0, "raman_active": true, "kinetic_energy": "Zn 96%"}, {"frequency_cm-1": 250, "symmetry": "A1 (∥ c)", "relative_intensity": 0, "raman_active": true, "kinetic_energy": "Zn 96%"}, {"frequency_cm-1": 385, "symmetry": "A1 (∥ c)", "relative_intensity": 51, "raman_active": true, "kinetic_energy": "O 80%, Zn 20%", "motion": "stretches Zn–O"}, {"frequency_cm-1": 393, "symmetry": "E (⊥ c)", "relative_intensity": 100, "raman_active": true, "kinetic_energy": "O 80%, Zn 20%", "motion": "stretches Zn–O"}, {"frequency_cm-1": 406, "symmetry": "E (⊥ c)", "relative_intensity": 0, "raman_active": true, "kinetic_energy": "O 83%, Zn 17%", "motion": "stretches Zn–O"}, {"frequency_cm-1": 407, "symmetry": "E (⊥ c)", "relative_intensity": 1, "raman_active": true, "kinetic_energy": "O 83%, Zn 17%", "motion": "stretches Zn–O"}, {"frequency_cm-1": 425, "symmetry": "E (⊥ c)", "relative_intensity": 0, "raman_active": true, "kinetic_energy": "O 85%", "motion": "stretches Zn–O"}, {"frequency_cm-1": 427, "symmetry": "E (⊥ c)", "relative_intensity": 0, "raman_active": true, "kinetic_energy": "O 86%", "motion": "stretches Zn–O"}, {"frequency_cm-1": 550, "symmetry": "A1 (∥ c)", "relative_intensity": 0, "raman_active": true, "kinetic_energy": "O 96%", "motion": "stretches Zn–O"}, {"frequency_cm-1": 552, "symmetry": "A1 (∥ c)", "relative_intensity": 0, "raman_active": true, "kinetic_energy": "O 95%", "motion": "stretches Zn–O"}, {"frequency_cm-1": 559, "symmetry": "A1 (∥ c)", "relative_intensity": 0, "raman_active": true, "kinetic_energy": "O 86%", "motion": "stretches Zn–O"}, {"frequency_cm-1": 560, "symmetry": "A1 (∥ c)", "relative_intensity": 0, "raman_active": true, "kinetic_energy": "O 86%", "motion": "stretches Zn–O"}]}, "measured": ["Measured on ZnO (P63mc): zone-centre LO phonon 591 cm⁻¹ (infrared reflectivity).", "Measured on ZnO (wurtzite, P63mc): zone-centre LO phonon 574 cm⁻¹ (A1, bulk sample, Raman spectroscopy).", "Measured on ZnO (wurtzite, P63mc): zone-centre LO phonon 583 cm⁻¹ (E1, bulk sample, Raman spectroscopy)."], "ground_state": {"method": "r²SCAN", "program": "dft", "energy_above_hull_meV_per_atom": 6, "magnetic_order": "none"}, "notes_on_the_results": {"notes": ["The Born charges, as means over directions and each element's atoms, are 2.11 for Zn and −2.11 for O.", "The remaining notes are on the crystal's structure and ground state.", "The crystal lies 6 meV per atom above another structure of this formula, a measured one (COD 2300450) in space group P6_3mc."]}, "run_times": {"this_property": ["r²SCAN DFPT Γ-point phonons, permittivity and Born charges with their ground state (10 atoms, 225 k-points, 441-point k-mesh for the density and further k-points of its own for the field's response): 90 s on 16 vCPUs (AMD EPYC)."]}}